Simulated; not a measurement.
{"formula": "RbZn4As3", "space_group": "P4/mmm", "property": "relaxed structure and formation energy", "method": {"name": "r²SCAN", "program": "dft", "known_error": "On compounds other than oxides and halides in our tests, it missed measured formation enthalpies by 0.06 eV per atom and volumes by 1.6% on average. Its competing phases and elements may have used any of our builds. Put on one zero, their energies agreed within 0.13 meV per atom in nine of ten, but about one magnetic run in fifty ended in another state."}, "notes": ["A learned potential took the relaxation's first steps, and DFT finished it. No distortion of lower symmetry was looked for, except any that an order of spins or orbitals brings, so the crystal may be unstable against one.", "The hull is built from a list of measured and predicted phases of these elements, in the same method. Most of those were relaxed by a learned potential and then loosely by DFT, which in a few left the potential's cell as it was.", "A label such as As1 counts that element's sites, in the structure's order.", "The formation energy is relative to bcc Rb, hcp Zn and black As (not its usual form)."], "caution": "Some of these results are doubtful; see the notes after them.", "structure": {"cell": {"a": 4.147, "c": 10.429}, "sites": [["Rb", "1a", 0, 0, 0], ["Zn", "4i", 0, 0.5, 0.3426], ["As", "1b", 0, 0, 0.5], ["As", "2h", 0.5, 0.5, 0.2109]], "relaxed_in": "r²SCAN", "before_relaxation": {"source": "a measured one from the Crystallography Open Database", "space_group": "P4/mmm", "cell": {"a": 4.171, "c": 10.355}, "sites": [["Rb", "1a", 0, 0, 0], ["Zn", "4i", 0, 0.5, 0.3409], ["As", "1b", 0, 0, 0.5], ["As", "2h", 0.5, 0.5, 0.2077]]}}, "values": {"formation_energy_eV_per_atom": -0.394, "energy_above_hull_meV_per_atom": 0, "cohesive_energy_eV_per_atom": 2.3, "band_gap_eV": 0.3, "gap_is_direct": true, "least_direct_gap_eV": 0.3, "density_g_per_cm3": 5.29, "volume_Å3_per_atom": 22.42, "magnetic_order": "none", "dimensions_of_bonding": 3, "is_polar": false, "nearest_neighbours_Å": {"Zn–As": 2.49, "Rb–As": 3.67}, "neighbours": {"Rb": "8 As at 3.67 Å [RbAs₈ cube]", "Zn": "4 As (2 at 2.49 and 2 at 2.64 Å) and 4 Zn at 2.93 Å [ZnAs₄ tetrahedron, angles 103 to 113°]", "As1": "8 Zn at 2.64 Å", "As2": "4 Zn at 2.49 Å and 4 Rb at 3.67 Å"}, "lowest_mixture_of_other_formulas": [{"formula": "Rb2Zn5As4", "space_group": "Cmcm", "share_of_atoms": 0.688, "formation_energy_eV_per_atom": -0.439, "structure_is_from": "the Materials Project"}, {"formula": "Zn3As2", "space_group": "I4_1/acd", "share_of_atoms": 0.312, "formation_energy_eV_per_atom": -0.221, "structure_is_from": "the Materials Project"}], "energy_above_that_mixture_meV_per_atom": -23}, "measured": ["Measured at 200 K: a = 4.171 Å and c = 10.355 Å (He et al., Inorganic Chemistry, 2011; COD 4326074). The relaxed volume is 0.4% smaller. In the measured cell, the relaxed fractional coordinates put every atom within 0.04 Å of its measured place.", "The measured thermal conductivity of the lattice is 1.61 W/(m K), at 312 K, by the laser-flash method, on a polycrystal (Ono et al., ACS Omega, 2023).", "Measured: band gap 0.58 eV (polycrystal, Arrhenius fit of intrinsic resistivity above 595 K).", "Measured: volume 22.52 Å³/atom (200 K, diffraction)."], "notes_on_the_results": {"notes": ["With a gap as narrow as this crystal's, r²SCAN can put the wrong valley lowest, as it does in Ge.", "Through its 4 As, Zn shares edges with 5 Zn, and corners with 10 Zn (Zn–As–Zn 103 to 180°). That count leaves out Rb.", "Learned potentials relaxed some other structures of this formula and put them higher, and DFT didn't calculate them, so one may still be lower. The nearest is in space group R-3m, and is estimated to lie about 20 meV per atom higher.", "The relaxed crystal is itself among the listed phases, one from the Materials Project, and the Materials Project or the COD lists a sample in its space group.", "No moments survive from a start with parallel spins.", "The band gap is direct, at Γ.", "In r²SCAN, a gap as narrow as this crystal's is often half the real one, or less."]}, "run_times": {"relaxation_and_ground_state": ["r²SCAN single point, 4 runs (8 atoms): from 4 s (72 k-points, spin-polarised, light settings) to 9 s (256 k-points) on 4 vCPUs, summing to 29 s.", "r²SCAN relaxation (8 atoms, 100 k-points, 5 steps): 16 s on 4 vCPUs (Intel Xeon Platinum 8375C).", "r²SCAN single point with band energies, 3 runs (8 atoms, 128 k-points): from 4 s (bands at 3 k-points) to 8 s (bands at 91 k-points) on 4 vCPUs, summing to 18 s.", "Together these used 4.2 vCPU-minutes."]}}